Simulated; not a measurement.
{"formula": "LaCo2In", "space_group": "Pmma", "property": "relaxed structure and formation energy", "method": {"name": "r²SCAN", "program": "dft", "known_error": "On magnetic metals in our tests, it missed measured formation enthalpies by 0.08 eV per atom and volumes by 2% on average. Its competing phases and elements may have used any of our builds. Put on one zero, their energies agreed within 0.13 meV per atom in nine of ten, but about one magnetic run in fifty ended in another state."}, "notes": ["A learned potential took the relaxation's first steps, and DFT finished it. No distortion of lower symmetry was looked for, except any that an order of spins or orbitals brings, so the crystal may be unstable against one.", "The hull is built from a list of measured and predicted phases of these elements, in the same method. Most of those were relaxed by a learned potential and then loosely by DFT, which in a few left the potential's cell as it was.", "In our tests the cohesive energies of 22 transition metals missed by 0.4 eV per atom on average, and a compound carries its elements' errors in proportion.", "The states at the Fermi level are averaged over about 0.1 eV.", "A label such as Co1 counts that element's sites, in the structure's order.", "The formation energy is relative to double hcp La, ferromagnetic fcc Co (lower in r²SCAN than its usual form) and tetragonal In.", "Our list of phases has no other structure of this formula, so none was compared.", "r²SCAN puts the magnetic metals Cr, Fe and Co too low in energy beside many of their compounds, so one that has been made can seem unstable, most of all where that element is among its competing phases. In our tests, the formation energies of CoSb, Co₂P, Zr₂Co, HfCo₂, FeGe, FeSi and Cr₃Si lay about 0.1 to 0.2 eV per atom above measured ones, but those of Pt's alloys with Cr or Fe (CrPt₃, FePt, FePt₃ and Fe₃Pt) lay about as far below.", "r²SCAN can give a metal moments that are too large, or that the real one lacks, and can choose the wrong order."], "caution": "Some of these results are doubtful; see the notes after them.", "values": {"formation_energy_eV_per_atom": -0.221, "energy_above_hull_meV_per_atom": 109, "cohesive_energy_eV_per_atom": 4.17, "band_gap_eV": 0.0, "states_at_fermi_level_per_eV_per_atom": 0.71, "unenhanced_sommerfeld_coefficient_mJ_per_K2_per_mol_of_atoms": 1.67, "density_g_per_cm3": 7.65, "volume_Å3_per_atom": 20.16, "magnetic_order": "antiferromagnetic", "kind_of_order_is_decided_in_this_method": false, "net_moment_μB_per_formula_unit": 0.0, "dimensions_of_bonding": 3, "is_polar": false, "nearest_neighbours_Å": {"Co–Co": 2.44, "La–Co": 2.77, "Co–In": 2.78}, "neighbours": {"La": "7 Co (1 at 2.77, 2 at 3.21 and 4 at 3.31 Å), 6 In (4 at 3.32 and 2 at 3.52 Å) and 4 La (2 at 3.99 and 2 at 4.04 Å)", "Co1": "6 Co (4 at 2.44 and 2 at 2.65 Å), 2 In at 2.78 Å and 4 La at 3.31 Å [icosahedron]", "Co2": "6 Co (4 at 2.44 and 2 at 2.82 Å), 3 La (1 at 2.77 and 2 at 3.21 Å) and 2 In at 2.80 Å", "In": "4 Co (2 at 2.78 and 2 at 2.80 Å) and 6 La (4 at 3.32 and 2 at 3.52 Å)"}, "shortest_distances_of_other_pairs_Å": {"In–In": 3.81}, "lowest_mixture_of_other_formulas": [{"formula": "LaIn", "space_group": "I4/mmm", "share_of_atoms": 0.5, "formation_energy_eV_per_atom": -0.66, "structure_is_from": "our own calculations"}, {"formula": "Co", "share_of_atoms": 0.5}], "energy_above_that_mixture_meV_per_atom": 109}, "structure": {"cell": {"a": 5.301, "b": 3.989, "c": 7.625}, "sites": [["La", "2e", 0.25, 0, 0.2997], ["Co", "2b", 0, 0.5, 0], ["Co", "2e", 0.25, 0, 0.937], ["In", "2f", 0.25, 0.5, 0.6795]], "relaxed_in": "r²SCAN", "before_relaxation": {"source": "a calculated one from the Alexandria database", "space_group": "Pmma", "cell": {"a": 5.223, "b": 4.106, "c": 7.347}, "sites": [["La", "2e", 0.25, 0, 0.287], ["Co", "2b", 0, 0.5, 0], ["Co", "2e", 0.25, 0, 0.9266], ["In", "2f", 0.25, 0.5, 0.6715]]}}, "notes_on_the_results": {"notes": ["The relaxed crystal is itself among the listed phases, one built by analogy.", "The magnetic order is undecided, since the lowest states are too close to rank with confidence."]}, "run_times": {"relaxation_and_ground_state": ["The learned potential PET-OMat, first guess at the structure, which DFT may not use (8 atoms): 7 s on 4 vCPUs (Intel Xeon).", "r²SCAN single point, 8 runs (8 atoms): from 10 s (72 k-points, spin-polarised) to 31 s (280 k-points, spin-polarised, light settings) on 4 vCPUs, summing to 2.6 min.", "r²SCAN single point, 18 runs (spin-polarised): from 10 s to 51 s (both of those: 16 atoms, 140 k-points, light settings) on 16 vCPUs, summing to 6.8 min.", "r²SCAN relaxation, 4 runs (spin-polarised): from 18 s (16 atoms, 120 k-points, 6 steps) to 68 s (16 atoms, 128 k-points, 10 steps) on 16 vCPUs (AMD EPYC), summing to 2.9 min.", "r²SCAN single point with band energies (16 atoms, 288 k-points, bands at 160 k-points, spin-polarised): 64 s on 16 vCPUs (Intel Xeon).", "Together these used 3.0 vCPU-hours."]}}